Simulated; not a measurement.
{"material": "amorphous Al₇₇Hf₁₇Sr₆ oxynitride with 7% N", "nominal_atomic_percent": {"Al": 30.77, "Hf": 6.79, "N": 4.2, "O": 55.84, "Sr": 2.4}, "how_its_cells_were_made": "The learned potential PET-MAD-S 1.6 cooled 6 melts of about 99 atoms (starting temperature 3200 to 3700 K) at 71 to 82 K/ps, with its pressure corrected to DFT's, to 45% of their starting temperature, and then to 300 K in a few ps. VASP, in r²SCAN+rVV10 without spin, then relaxed each glass's atoms and volume at 0 K. Springs kept the hot anions from pairing. So fast a quench leaves more disorder than a real glass has, and the composition may really crystallise or unmix.", "cell": "Number 3 of 6. One cell's values scatter about the glass's.", "atoms_in_the_cell": {"Al": 30, "Hf": 7, "N": 4, "O": 55, "Sr": 2}, "structure": {"method": "A learned potential's quench, last relaxed in r²SCAN+rVV10 by our DFT code.", "cubic_cell_side_angstrom": 10.295, "positions_angstrom": {"Al": [[9.11, 3.69, 10.22], [0.17, 5.81, 1.21], [9.14, 8.62, 2.31], [5.03, 4.6, 4.93], [7.71, 9.67, 9.71], [9.03, 8.9, 7.27], [8.26, 6.62, 9.11], [0.76, 1.84, 7.82], [2.09, 5.58, 6.18], [4.86, 2.34, 6.41], [7.17, 2.03, 0.84], [8.3, 1.94, 7.59], [2.94, 4.75, 2.63], [9.76, 0.43, 5.07], [0.13, 5.95, 4.08], [0.91, 7.24, 8.68], [2.43, 0.01, 8.97], [1.67, 9.42, 6.57], [5.43, 1.88, 8.97], [10.13, 0.66, 0.42], [5.69, 7.17, 0.05], [1.29, 0.01, 3.0], [3.7, 7.65, 7.97], [6.33, 4.51, 8.0], [7.05, 0.11, 3.56], [0.55, 2.82, 2.34], [2.29, 7.88, 4.02], [7.42, 6.38, 5.93], [7.69, 6.06, 2.94], [3.82, 0.09, 4.58]], "Hf": [[7.73, 2.87, 4.25], [6.35, 9.64, 6.53], [2.87, 7.78, 1.07], [1.93, 2.75, 5.15], [5.7, 4.5, 1.37], [9.74, 4.46, 6.82], [5.56, 8.0, 3.13]], "N": [[9.36, 6.72, 2.57], [5.54, 9.71, 4.45], [2.08, 8.54, 8.11], [8.06, 10.28, 7.97]], "O": [[0.84, 0.9, 9.33], [7.15, 7.94, 9.66], [4.78, 3.4, 7.84], [8.16, 3.26, 6.21], [2.78, 9.08, 5.24], [6.01, 5.47, 9.57], [3.29, 4.41, 5.35], [5.77, 2.99, 5.09], [10.26, 9.28, 6.09], [9.83, 1.52, 6.58], [8.89, 1.85, 0.36], [8.97, 5.76, 5.24], [0.74, 4.51, 5.18], [2.5, 9.49, 0.32], [1.39, 6.85, 5.06], [9.53, 7.78, 8.53], [1.09, 1.01, 4.53], [2.02, 0.69, 7.23], [4.02, 7.21, 9.66], [6.94, 1.58, 2.62], [1.45, 8.52, 2.6], [9.57, 2.86, 3.54], [9.62, 3.14, 8.51], [3.08, 0.18, 3.05], [9.78, 9.84, 3.43], [7.58, 3.8, 0.85], [7.14, 4.44, 3.21], [3.68, 7.27, 3.18], [6.41, 6.48, 1.67], [7.04, 2.85, 8.57], [3.62, 1.63, 5.4], [1.52, 3.3, 7.15], [6.53, 0.6, 10.21], [9.17, 9.46, 0.62], [0.28, 3.95, 1.01], [2.13, 3.21, 3.09], [4.94, 8.45, 1.25], [0.8, 5.81, 7.6], [5.66, 1.06, 7.26], [6.71, 6.8, 4.26], [3.35, 6.14, 7.24], [5.02, 8.57, 7.34], [3.65, 5.06, 1.03], [7.39, 8.97, 2.62], [7.94, 0.71, 4.96], [9.2, 5.58, 10.14], [0.84, 1.18, 1.74], [1.3, 6.74, 0.08], [5.99, 5.34, 6.29], [3.82, 1.09, 9.22], [1.41, 5.71, 2.67], [7.99, 5.57, 7.69], [4.63, 4.66, 3.21], [5.36, 2.72, 0.44], [7.71, 8.07, 6.42]], "Sr": [[4.33, 0.64, 1.19], [2.98, 4.52, 9.07]]}}, "density": {"method": "The volume that VASP's r²SCAN+rVV10 gave after the learned potential's quench.", "known_error": "It was 4% from the measured density (root mean square) in 45 oxide glasses and dense films.", "g_per_cm3": 4.82}, "thermal_conductivity": {"method": "Calculated by the harmonic theory of Allen and Feldman, in r²SCAN+rVV10 without spin, by our plane-wave PAW DFT code. That relaxed the cell's atoms again at its volume, to 0.003 eV/Å, and found its force constants by perturbation theory, at 500 eV and Γ. They were interpolated to 4×4×4 wavevectors, with the long-ranged forces of the Born charges. A mode's diffusivity sums its couplings to the others by the heat flux, and we gave that sum's delta function a Gaussian's standard deviation of 1.5 meV, which is four spacings of the lower half of the modes. The modes have Bose–Einstein statistics, and the structure is frozen at every temperature. Anharmonicity, the long free paths of sound waves, any electrons' heat and a film's interfaces are left out.", "known_error": "It usually reads low, and it failed its check on films. For about 55 bulk oxide glasses at room temperature, it gave a median 0.8 of the measured value, and 0.65 to 1.1 for eight in ten. About a quarter of those were measured as diffusivities, which we multiplied by our own heat capacities. For 19 oxide and nitride films the median was 0.8 too, but that range was 0.5 to 1.6, and it predicted the changes between one laboratory's films no better than assuming none. In–Zn and In–Ga–Zn oxides read 0.45 to 0.75, and no oxide of Hf or Zr could be checked. Other temperatures are nearly unchecked, and the cold values can be much lower still, as Si₃N₄'s was at 100 K.", "at_300_k_w_per_m_k": 1.12, "along_x_y_and_z_at_300_k_w_per_m_k": [1.09, 1.07, 1.18], "by_temperature_w_per_m_k": {"100 K": 0.417, "150 K": 0.663, "200 K": 0.859, "250 K": 1.01, "300 K": 1.12, "400 K": 1.26, "500 K": 1.34, "600 K": 1.39}}, "dielectric_response": {"method": "Perturbation theory in r²SCAN+rVV10 by our DFT code, on a shifted 2×2×2 mesh, with the ions' part from the harmonic modes at Γ. One soft mode can dominate that part in a cell.", "known_error": "These weren't themselves checked against measurements. In 356 oxide cells both constants were a median 2% above those of a method in VASP, whose static constant erred by about 25% against measured oxides. That one was 1.6 to 1.8 times too high for five of nine films with much La or Zr, and only 0.4 to 0.6 of the four highest measured constants, those of Nb₂O₅, SrTa₂O₆, LaLuO₃ and a bismuth borate.", "electronic_dielectric_constant": 3.32, "static_dielectric_constant": 12.4, "mean_born_charges_e": {"Al": 2.82, "Hf": 4.61, "N": -2.28, "O": -2.05, "Sr": 2.55}}, "run_times": ["r²SCAN+rVV10 relaxation, perturbation theory with a field and Allen–Feldman sums in our DFT code (98 atoms): 337 s on 16 vCPUs (AMD EPYC)."]}